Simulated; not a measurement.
{"formula": "FeNb2VSe10", "space_group": "Pm", "property": "magnetic ground state among collinear orders", "method": {"name": "r²SCAN+rVV10", "program": "dft", "known_error": "On metals of V to Ni other than oxides and halides in our tests, it told rightly whether a magnet has a net moment or is an antiferromagnet in 82 of 96, made strong magnets' net moments 14% too large on average, and gave moments to 13 of 22 that have no magnetic order. Its competing phases and elements may have used any of our builds. Put on one zero, their energies agreed within 0.13 meV per atom in nine of ten, but about one magnetic run in fifty ended in another state."}, "notes": ["The moments are spins alone, and a site's is that within a sphere whose radius is about 0.4 of its atom's shortest bond.", "A label such as Nb1 counts that element's sites, in the structure's order.", "Plain r²SCAN's moments in the antiferromagnetic metals that we tested were about right where the measured ones are large, but 1 to 2 μB too high where those are about 2 μB or less. Plain r²SCAN also gives moments, small or large, to many metals that have no magnetic order.", "Without a U, r²SCAN+rVV10 can turn an insulating sulfide or selenide with moments into a metal, as r²SCAN did GaV₄S₈ in our tests, though most such metals had no gap in HSE06 either."], "caution": "Some of these results are doubtful; see the notes after them.", "structure": {"cell": {"a": 10.473, "b": 3.491, "c": 9.171, "beta": 115.16}, "sites": [["Fe", "1a", 0, 0, 0], ["Nb", "1a", 0.4435, 0, 0.7147], ["Nb", "1b", 0.7179, 0.5, 0.1655], ["V", "1b", 0.1827, 0.5, 0.8914], ["Se", "1a", 0.1728, 0, 0.6825], ["Se", "1a", 0.2548, 0, 0.1064], ["Se", "1a", 0.5941, 0, 0.2819], ["Se", "1a", 0.7144, 0, 0.9497], ["Se", "1a", 0.8446, 0, 0.4002], ["Se", "1b", -0.0085, 0.5, 0.1966], ["Se", "1b", 0.3235, 0.5, 0.4769], ["Se", "1b", 0.4464, 0.5, 0.9305], ["Se", "1b", 0.5722, 0.5, 0.6046], ["Se", "1b", 0.9256, 0.5, 0.7907]], "relaxed_in": "r²SCAN+rVV10", "starting_structure": "a calculated one from the Alexandria database"}, "values": {"magnetic_order": "antiferromagnetic", "kind_of_order_is_decided_in_this_method": true, "net_moment_μB_per_formula_unit": 0.0, "site_moments_μB": {"Fe": [3.2, -3.2], "Nb1": [0.06, -0.06], "V": [1.43, -1.43], "Se1": [0.08, -0.08], "Se2": [0.12, -0.12], "Se10": [0.08, -0.08]}, "list_of_orders": [{"order": "spins opposed in all of the Fe–V pairs at 3.06 Å, none at 7.75 Å and all at 8.34 Å", "energy_meV_per_magnetic_atom": -221}, {"order": "the ground state's order (spins opposed in all of the Fe–V pairs at 3.06 Å, none at 7.75 Å and none at 8.34 Å)", "energy_meV_per_magnetic_atom": -220}, {"order": "Fe opposed to V (spins opposed in all of the Fe–V pairs at 3.06 Å, all at 7.75 Å and all at 8.34 Å)", "energy_meV_per_magnetic_atom": -217}, {"order": "spins opposed in half of the Fe–V pairs at 3.06 Å, half at 7.75 Å and half at 8.34 Å", "energy_meV_per_magnetic_atom": -112}, {"order": "parallel spins", "energy_meV_per_magnetic_atom": 0}]}, "ground_state": {"method": "r²SCAN+rVV10", "program": "dft", "energy_above_hull_meV_per_atom": 10}, "notes_on_the_results": {"notes": ["By their coarse meshes of k-points, the list's energies can be several meV off.", "The crystal's relaxation moved far from the starting structure.", "Spins are opposed in all of the Fe–V pairs at 3.05 Å and in none of the Fe–Fe pairs at 3.49 Å. The spins form (1 0 −1) layers 2.4 to 5.8 Å apart, two up and two down.", "This is the lowest state found from 27 collinear starts. The list's distances and energies, per Fe or V atom, are from rougher runs with fewer k-points, on one structure close to the final one. With the two compared states relaxed and with the full k-points, this state lies 136 meV per Fe or V atom below parallel spins. The order that is lowest in the list ends 1.9 meV per Fe or V atom above this one. The list leaves out further states, from −0.3 up."]}}